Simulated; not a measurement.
{"formula": "CaCu2S2", "space_group": "P-3m1", "property": "Seebeck coefficient against doping and temperature", "of": {"carriers": "holes"}, "method": {"name": "Boltzmann equation at a constant relaxation time, on HSE06's bands with spin–orbit coupling, as our own script fitted them to its levels and r²SCAN's", "program": "The DFT code and BoltzTraP2 26.3.1"}, "notes": ["BoltzTraP2 interpolated the bands from 199 k-points that symmetry leaves distinct, and misses further points near the edges by about 2 meV.", "Each mass is that of one parabolic band with as many holes and the same conductivity or Seebeck coefficient.", "The values without an axis are for grains of all orientations side by side.", "While one sign of carrier conducts, the coefficient depends on how the relaxation time changes with energy, and not on its length. The second set of values has scattering in proportion to the density of states, which in doped crystals missed measurements by more, nearly always falling short, and sometimes had the wrong sign.", "Doping only moves the Fermi level in the static crystal's bands, which is crude at 10²¹ per cm³. Phonon drag and polarons are left out, and whether the crystal can be so doped or so heated isn't calculated.", "The remaining notes are on the crystal's structure and ground state.", "r²SCAN puts Cu's and Ag's filled d levels too high, so such a compound's gap is typically 0.6 to 1.1 eV too narrow, and can close."], "caution": "Some of these results are doubtful; see the notes after them.", "values": {"net_doping_per_cm3": [1e+18, 1e+19, 1e+20, 1e+21], "seebeck_coefficient_microvolt_per_K": {"300 K": [544, 349, 181, 60], "600 K": [667, 469, 278, 113], "900 K": [727, 529, 334, 154]}, "seebeck_coefficient_with_scattering_by_density_of_states_microvolt_per_K": {"300 K": [453, 260, 104, 32], "600 K": [580, 383, 201, 68], "900 K": [649, 452, 260, 98]}, "seebeck_coefficient_by_axis_microvolt_per_K": {"a": {"300 K": [534, 340, 172, 62], "600 K": [662, 464, 275, 116], "900 K": [727, 529, 334, 157]}, "c": {"300 K": [574, 379, 206, 54], "600 K": [679, 481, 286, 108], "900 K": [728, 530, 333, 148]}}, "conductivity_over_relaxation_time_1e18_per_ohm_m_s": {"300 K": [0.034, 0.33, 3.1, 31], "600 K": [0.031, 0.31, 3.0, 29], "900 K": [0.029, 0.29, 2.9, 28]}, "conductivity_over_relaxation_time_by_axis_1e18_per_ohm_m_s": {"a": {"300 K": [0.038, 0.38, 3.4, 32], "600 K": [0.033, 0.33, 3.2, 30], "900 K": [0.031, 0.31, 3.1, 29]}, "c": {"300 K": [0.024, 0.24, 2.6, 28], "600 K": [0.027, 0.27, 2.7, 27], "900 K": [0.026, 0.26, 2.6, 25]}}, "fermi_level_below_the_valence_band_top_eV": {"300 K": [-0.09, -0.03, 0.04, 0.2], "600 K": [-0.25, -0.13, -0.01, 0.18], "900 K": [-0.44, -0.26, -0.08, 0.16]}, "conductivity_mass_in_electron_masses": {"300 K": [0.84, 0.85, 0.9, 0.92], "600 K": [0.91, 0.91, 0.92, 0.97], "900 K": [0.96, 0.96, 0.97, 1.0]}, "seebeck_mass_in_electron_masses": {"300 K": [1.5, 1.5, 1.8, 2.0], "600 K": [1.9, 1.9, 2.0, 2.1], "900 K": [2.0, 2.0, 2.1, 2.1]}, "highest_power_factor_over_relaxation_time_1e10_W_per_m_K2_s": {"300 K": 14, "600 K": 38, "900 K": 66}, "doping_at_that_power_factor_per_cm3": {"300 K": 4e+20, "600 K": 7e+20, "900 K": 1e+21}, "seebeck_coefficient_at_that_power_factor_microvolt_per_K": {"300 K": 105, "600 K": 135, "900 K": 154}, "gap_of_these_bands_eV": 2.42}, "structure": {"cell": {"a": 3.894, "c": 6.506}, "sites": [["Ca", "1a", 0, 0, 0], ["Cu", "2d", "1/3", "2/3", 0.3744], ["S", "2d", "1/3", "2/3", 0.7412]], "relaxed_in": "r²SCAN", "starting_structure": "a measured one from the Crystallography Open Database"}, "ground_state": {"method": "r²SCAN", "program": "dft", "energy_above_hull_meV_per_atom": 17, "magnetic_order": "none"}, "notes_on_the_results": {"notes": ["The bands are r²SCAN's, corrected by a fit to HSE06's own levels at 58 k-points. Near the edges the fit misses a point that is left out of it by about 6 meV, on average.", "The bands have a gap of 2.42 eV, against a gap of 1.61 eV in r²SCAN with spin–orbit coupling.", "Within 0.3 eV of their top, the valence bands have maxima at Γ (one valley, shared by 2 bands) and at Γ (one valley, 0.10 eV lower).", "The highest power factor is sought among the dopings of 10¹⁷ to 10²¹ per cm³ that give the coefficient the carriers' own sign, and leave the Fermi level within 0.5 eV of the gap. At 900 K it is still rising at one of those limits.", "The remaining notes are on the crystal's structure and ground state.", "Only estimates put some other structures of this formula higher, so one may still be lower. They rest partly on a stored DFT result in the DFT code's r²SCAN+rVV10, shifted by a fit to the scale of the DFT code's r²SCAN, and partly on a structure that a learned potential relaxed, and DFT didn't."], "on_the_method": {"known_error": "In our only tests with gaps over 1 eV in r²SCAN, on three oxides and TiCoSb, whose gaps reach 2.2 eV, it fell short of all 14 measured coefficients, typically by a third."}}, "run_times": {"this_property": ["r²SCAN+SOC single point with band energies, 5 runs (5 atoms, 144 k-points): from 8 s (bands at 12 k-points) to 19 s (bands at 63 k-points) on 4 vCPUs (AMD EPYC), summing to 59 s.", "r²SCAN+SOC single point with band energies (5 atoms, 144 k-points, bands at 107 k-points): 10 s on 16 vCPUs (AMD EPYC).", "Gaussian-process model of a hybrid's correction to the bands, 3 runs: 2 s each on 4 vCPUs (AMD EPYC), summing to 6 s.", "HSE06+SOC single point with band energies, 2 runs (5 atoms, 75 k-points, light settings): 50 s (bands at 20 k-points) and 68 s (bands at 26 k-points) on 16 vCPUs (AMD EPYC).", "BoltzTraP2, band interpolation and Boltzmann transport (5 atoms, 7 bands, 199 irreducible k-points): 9 s on 4 vCPUs (AMD EPYC).", "BoltzTraP2, band interpolation and search for valleys (5 atoms, 7 bands, 199 irreducible k-points): 5 s on 4 vCPUs (AMD EPYC).", "Together these used 39 vCPU-minutes."]}}